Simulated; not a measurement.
{"formula": "NdCoC2", "space_group": "Cc", "property": "surface energy and work function", "of": {"face": "(1 1 0)", "terminations": ["Nd, with Co at 1.12 Å beneath it as cut", "Nd, with C at 0.29 Å beneath it as cut"]}, "method": {"name": "r²SCAN on a slab", "program": "our DFT code", "known_error": "In our r²SCAN tests on four faces of Fe and Ni, work functions were 0.25 to 1.0 eV too low, and Fe's mean surface energy matched measurement; other magnets' are untested."}, "notes": ["The slab was started in the crystal's magnetic order, and no other was tried at the face.", "The surface stress is rough: in our test on one face of a metal, it went from 0.8 to 1.9 N/m with the mesh and the thickness.", "The cut breaks 29.0 Nd–C (2.71 to 2.75 Å), 18.1 Nd–Co (3.01 to 3.04 Å) and 3.6 Co–C (1.97 Å) bonds per nm², for the two new faces together.", "The slab's two sides differ, so its energy and stress are their means, and any pair of numbers is in the order of the terminations.", "The slab is bare and stoichiometric. A learned potential (PET-OMat) chose its cut and starting positions, from which r²SCAN relaxed it, with its middle held. A reconstruction may have been missed, and no other thickness was tried.", "The remaining notes are on the crystal's structure and ground state.", "Nd is calculated as trivalent, with its 4f electrons held in the core, so their moment and levels are left out. Its PAW file is pslibrary's, regenerated with an added f projector that was set by agreement with VASP."], "caution": "Some of these results are doubtful; see the notes after them.", "structure": {"cell": {"a": 5.352, "b": 5.358, "c": 7.361, "beta": 101.84}, "sites": [["Nd", "4a", 0, 0.0731, 0], ["Co", "4a", 0.0567, 0.4293, 0.6949], ["C", "4a", 0.3295, 0.1803, 0.7731], ["C", "4a", 0.4828, 0.0757, 0.9268]], "relaxed_in": "r²SCAN", "starting_structure": "a calculated one from the Materials Project", "slab": {"atoms": 48, "thickness_A": 11.2, "surface_cell": {"a": 7.36, "b": 7.57, "gamma": 81.7}}}, "values": {"mean_surface_energy_J_per_m2": 1.87, "work_function_eV": [2.57, 2.27], "mean_tensile_surface_stress_averaged_over_directions_N_per_m": 0.9, "outer_atoms_move_out_from_slab_middle_A": [{"Nd": -0.17}, {"Nd": -0.2}]}, "ground_state": {"method": "r²SCAN", "program": "our DFT code", "energy_above_hull_meV_per_atom": 0, "magnetic_order_without_4f_moments": "antiferromagnetic", "kind_of_order_is_decided_in_this_method": false}, "notes_on_the_results": {"notes": ["Those differ slightly, which adds to the error of any difference between the runs, and can by itself fail a check.", "Another cut of this face gives 1.81 J/m², as the mean of its two sides.", "The remaining notes are on the crystal's structure and ground state.", "The magnetic order is undecided, since the lowest states are too close to rank with confidence. Only some starts reach its moments, and DFT often gives such a metal moments that the real one lacks, so this one's may not be real. In the real crystal, ordered 4f spins can induce such weak moments, and set their order."]}, "run_times": {"this_property": ["The learned potential PET-OMat, first guess at the structure, which DFT may not use (16 atoms): 8 s on 4 vCPUs (AMD EPYC).", "The learned potential PET-OMat, screening and relaxations of candidate slabs, 4 runs (at most 96 atoms): from 91 s (1 face) to 5.6 min (13 faces) on 16 vCPUs (AMD EPYC), summing to 12 min.", "Our DFT code, r²SCAN relaxation in a fixed cell, 4 runs (spin-polarised, cell with vacuum): from 5.3 min (32 atoms, 35 k-points, 5 steps) to 11 min (48 atoms, 25 k-points, 6 steps) on 16 vCPUs, summing to 31 min.", "Our DFT code, r²SCAN single point, 9 runs (spin-polarised): from 36 s (16 atoms, 1,144 k-points) to 40 min (64 atoms, 64 k-points, cell with vacuum) on 16 vCPUs, summing to 2.0 h.", "Our DFT code, r²SCAN relaxation in a fixed cell (64 atoms, 25 k-points, spin-polarised, cell with vacuum, 8 steps): 2.9 h on 16 vCPUs (Intel Xeon).", "Together these used 89 vCPU-hours.", "These runs were for 5 cuts of its faces together."]}}